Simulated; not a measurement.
{"formula": "V2MoTe5Se", "space_group": "Cm", "property": "one free layer's structure and bands, and the energy to peel it off the crystal", "method": {"name": "r²SCAN+rVV10, with HSE06 for the gap that is marked so", "program": "dft", "known_error": "Layers with moments or a Hubbard U are all but untested against measurement, and in our tests of r²SCAN+rVV10 on others its exfoliation energies lay within the wide scatter of measurements for three crystals and 35% under the one measurement for a fourth, the gaps of 11 monolayers were on average a fifth narrower than tunnelling spectra give on a substrate (which itself narrows them), and the ionisation energies of three dichalcogenides were within 0.15 eV of the usual values on a substrate, so that with the narrow gaps their affinities came out 0.4 to 0.6 eV too large, while wide-gap BN's ionisation energy was 1.5 eV too small. Those tests were all without HSE06."}, "notes": ["The gap is called direct or indirect in the zone of the layer's magnetic cell.", "X lies along the layer's a, and Y along its b.", "The layer is polar, so its ionisation energies and affinities are for its lower face and then its upper one, by the heights in its structure.", "The layer's other figures leave out spin–orbit coupling.", "The free layer keeps the order of spins that it has within the crystal, and no other was tried.", "The crystal's spins or orbitals distort it. The bulk structure given here averages that out, but the layer keeps it, and its strain and contacts are counted from the distorted crystal.", "The shortest contact between the crystal's layers is Te–Te.", "The layer was relaxed with about 14 Å of vacuum between its images, keeping its symmetry, and wasn't tested for distortions or unstable vibrations. Its cell is converged to about 0.3% by its stress, with any steps made between relaxations in fixed cells.", "The space group and the ground state are the bulk crystal's, as are the sizes of the errors in the later notes, though their warnings about the method hold for the layer too.", "The remaining notes are on the crystal's structure and ground state.", "The ground state's band edges weren't searched for again with spin–orbit coupling, so its gap with that may be too wide. The ground state's two gaps alone don't show whether spin–orbit coupling has inverted the bands.", "r²SCAN+rVV10 can choose the wrong magnetic order, or give one to a crystal that really has none."], "caution": "Some of these results are doubtful; see the notes after them.", "structure": {"free_layer": {"layer_group_in_its_standard_setting": "pm11", "cell": {"a": 10.608, "b": 12.298, "gamma": 90.0}, "columns": ["element", "x", "y", "height_Å", "moment_within_its_sphere_μB"], "atoms": [["V", 0.3396, 0.0389, -0.056, 1.24], ["V", 0.3396, 0.5389, -0.056, -1.24], ["V", 0.6604, 0.0389, -0.056, 1.24], ["V", 0.6604, 0.5389, -0.056, -1.24], ["V", 0.1647, 0.289, -0.052, 1.3], ["V", 0.1647, 0.789, -0.052, -1.3], ["V", 0.8353, 0.289, -0.052, 1.3], ["V", 0.8353, 0.789, -0.052, -1.3], ["Mo", 0.0, 0.0435, -0.069, 0.31], ["Mo", 0.0, 0.5435, -0.069, -0.31], ["Mo", 0.5, 0.2998, -0.053, 0.13], ["Mo", 0.5, 0.7998, -0.053, -0.13], ["Te", 0.1688, 0.4579, -1.816, 0.01], ["Te", 0.1688, 0.9579, -1.816, -0.01], ["Te", 0.8312, 0.4579, -1.816, 0.01], ["Te", 0.8312, 0.9579, -1.816, -0.01], ["Te", 0.3343, 0.2087, -1.814, -0.08], ["Te", 0.3343, 0.7087, -1.814, 0.08], ["Te", 0.6657, 0.2087, -1.814, -0.08], ["Te", 0.6657, 0.7087, -1.814, 0.08], ["Te", 0.1678, 0.4572, 1.697, 0.01], ["Te", 0.1678, 0.9572, 1.697, -0.01], ["Te", 0.8322, 0.4572, 1.697, 0.01], ["Te", 0.8322, 0.9572, 1.697, -0.01], ["Te", 0.3337, 0.2089, 1.698, -0.09], ["Te", 0.3337, 0.7089, 1.698, 0.09], ["Te", 0.6663, 0.2089, 1.698, -0.09], ["Te", 0.6663, 0.7089, 1.698, 0.09], ["Te", 0.0, 0.2071, 1.779, -0.08], ["Te", 0.0, 0.7071, 1.779, 0.08], ["Te", 0.5, 0.4603, 1.816, 0.1], ["Te", 0.5, 0.9603, 1.816, -0.1], ["Se", 0.5, 0.4615, -1.603, 0.08], ["Se", 0.5, 0.9615, -1.603, -0.08], ["Se", 0.0, 0.2095, -1.564, -0.06], ["Se", 0.0, 0.7096, -1.564, 0.06]], "relaxed_in": "r²SCAN+rVV10"}, "bulk_crystal": {"cell": {"a": 6.174, "b": 10.641, "c": 7.153, "beta": 106.24}, "sites": [["V", "4b", 0, 0.1625, 0], ["Mo", "2a", 0.4833, 0, -0.0011], ["Te", "2a", 0.2462, 0, 0.2681], ["Te", "4b", 0.0791, 0.3328, 0.7459], ["Te", "4b", 0.2449, 0.3335, 0.2536], ["Se", "2a", 0.0847, 0, 0.7767]], "relaxed_in": "r²SCAN+rVV10", "starting_structure": "a calculated one, made by putting other elements into a structure from the Materials Project or the Crystallography Open Database and relaxing it with the learned potential PET-OMat"}}, "values": {"exfoliation_energy_meV_per_Å2": 22.3, "exfoliation_energy_meV_per_atom": 81, "exfoliation_energy_from_a_better_stacking_meV_per_Å2": 22.7, "layer_band_gap_eV": 0.23, "layer_gap_is_direct": true, "layer_valence_top_at": "Y", "layer_conduction_bottom_at": "Y", "layer_band_gap_hse06_eV": 0.6, "layer_band_gap_with_spin_orbit_eV": 0.22, "layer_ionisation_energy_eV": [5.34, 5.2], "layer_electron_affinity_eV": [5.11, 4.98], "layer_step_in_vacuum_level_eV": 0.13, "layer_magnetic_order": "antiferromagnetic", "layer_thickness_between_outermost_nuclei_Å": 3.63, "layer_strain_when_freed_percent": {"least": -0.4, "greatest": -0.3}, "layer_spacing_in_the_crystal_Å": 6.87, "shortest_contact_between_layers_Å": 3.88}, "ground_state": {"method": "r²SCAN+rVV10", "program": "dft", "energy_above_hull_meV_per_atom": 134, "magnetic_order": "antiferromagnetic"}, "notes_on_the_results": {"notes": ["Those differ slightly, which adds to the error of any difference between the runs, and can by itself fail a check.", "By an estimate from runs of rigid layers, the crystal would gain 0.4 meV/Å² by sliding its layers to another stacking.", "Where the edges lie is less sure than the gap, since other valleys may come close.", "In HSE06, by the DFT code, at the same positions and without spin–orbit coupling or a dipole correction, the layer's gap is 0.60 eV. The crystal's gap in HSE06 is 0.30 eV.", "In the DFT code's r²SCAN+rVV10, with no dipole correction, the layer's gap is 0.22 eV with spin–orbit coupling and 0.23 eV without. The gaps alone don't show whether it has inverted the bands. The edges weren't searched for, so the gap with it may be narrower. The run with the coupling was started with the spins along the layer's normal.", "The cell given is the layer's magnetic one, with 2 times the area of its chemical cell.", "The remaining notes are on the crystal's structure and ground state.", "In its magnetic order, a distortion shifts atoms by up to 0.04 Å, which is averaged out in the structure that is given.", "Calculated moments can open a gap as narrow as this crystal's in one that is really a metal, as r²SCAN's do in TaSe₂, though a real gap may also be wider."]}, "run_times": {"this_property": ["r²SCAN+rVV10 single point, 9 runs (36 atoms, spin-polarised): from 36 s (9 k-points, cell with vacuum) to 8.4 min (300 k-points) on 16 vCPUs (AMD EPYC), summing to 51 min.", "r²SCAN+rVV10 relaxation in a fixed cell, 4 runs (36 atoms, 30 k-points, spin-polarised, cell with vacuum): from 91 s to 2.2 min (both of those: 4 steps) on 16 vCPUs (AMD EPYC), summing to 7.9 min.", "r²SCAN+rVV10 single point with band energies, 5 runs (36 atoms, spin-polarised, cell with vacuum): from 87 s (8 k-points, bands at 13 k-points) to 4.6 min (9 k-points, bands at 35 k-points) on 16 vCPUs (AMD EPYC), summing to 14 min.", "HSE06 single point with band energies, 6 runs (36 atoms, spin-polarised): from 2.9 min (4 k-points, bands at 4 k-points) to 8.2 min (2 k-points, bands at 7 k-points, cell with vacuum) on 32 vCPUs (AMD EPYC), summing to 29 min.", "PBEsol+U single point, 11 runs (36 atoms, spin-polarised): from 31 s to 3.2 min (both of those: 4 k-points) on 4 vCPUs (AMD EPYC), summing to 14 min.", "PBEsol+U single point (36 atoms, 2 k-points, spin-polarised, cell with vacuum): 72 s on 16 vCPUs (AMD EPYC).", "PBEsol+U search for the lowest filling of the orbitals, 2 runs (36 atoms, spin-polarised, light settings): 16 min (2 k-points, cell with vacuum) and 18 min (4 k-points) on 16 vCPUs (AMD EPYC).", "PBEsol+U single point, 2 runs (36 atoms, 2 k-points, spin-polarised, cell with vacuum): 92 s to 1.9 min each on 16 vCPUs (AMD EPYC).", "HSE06 single point (36 atoms, 2 k-points, spin-polarised, cell with vacuum): 76 s on 32 vCPUs (AMD EPYC).", "HSE06 single point (36 atoms, 4 k-points, spin-polarised): 2.4 min on 16 vCPUs (AMD EPYC).", "r²SCAN+rVV10+SOC single point with band energies (36 atoms, 8 k-points, bands at 13 k-points, cell with vacuum): 4.8 min on 16 vCPUs (AMD EPYC).", "Together these used 49 vCPU-hours."]}}